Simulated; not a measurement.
{"formula": "Rb2NbCl5F", "space_group": "I4mm", "property": "relaxed structure and formation energy", "method": {"name": "r²SCAN+rVV10", "program": "dft"}, "notes": ["A learned potential took the relaxation's first steps, and DFT finished it. No distortion of lower symmetry was looked for, except any that an order of spins or orbitals brings, so the crystal may be unstable against one.", "The hull is built from a list of measured and predicted phases of these elements, in the same method. Most of those were relaxed by a learned potential and then loosely by DFT, which in a few left the potential's cell as it was.", "In our tests the cohesive energies of 22 transition metals missed by 0.4 eV per atom on average, and a compound carries its elements' errors in proportion.", "A label such as Cl1 counts that element's sites, in the structure's order.", "The formation energy is relative to bcc Rb, bcc Nb, Cl₂ molecules and F₂ molecules.", "Our list of phases has no other structure of this formula, so none was compared.", "Its gap is called direct or indirect in the zone of the magnetic cell, which is twice as large as the crystal's primitive cell and folds its bands.", "Without a U, the gap in r²SCAN+rVV10 of a compound with moments on an open d shell can be several times too narrow.", "r²SCAN+rVV10 can choose the wrong magnetic order, or give one to a crystal that really has none."], "structure": {"cell": {"a": 7.217, "c": 9.234}, "sites": [["Rb", "4b", 0, 0.5, 0], ["Nb", "2a", 0, 0, 0.2509], ["Cl", "2a", 0, 0, 0.9931], ["Cl", "8c", 0.2401, 0.2401, 0.2498], ["F", "2a", 0, 0, 0.4561]], "relaxed_in": "r²SCAN+rVV10", "before_relaxation": {"source": "a calculated one from the Alexandria database", "space_group": "I4mm", "cell": {"a": 7.508, "c": 9.56}, "sites": [["Rb", "4b", 0, 0.5, 0], ["Nb", "2a", 0, 0, 0.2487], ["Cl", "2a", 0, 0, 0.9979], ["Cl", "8c", 0.2328, 0.2328, 0.2497], ["F", "2a", 0, 0, 0.451]]}}, "values": {"formation_energy_eV_per_atom": -2.226, "energy_above_hull_meV_per_atom": 7, "cohesive_energy_eV_per_atom": 3.99, "band_gap_eV": 0.86, "gap_is_direct": true, "least_direct_gap_eV": 0.86, "density_g_per_cm3": 3.18, "volume_Å3_per_atom": 26.72, "magnetic_order": "antiferromagnetic", "kind_of_order_is_decided_in_this_method": true, "net_moment_μB_per_formula_unit": 0.0, "dimensions_of_bonding": 3, "is_polar": true, "nearest_neighbours_Å": {"Nb–F": 1.9, "Nb–Cl": 2.38, "Rb–Cl": 3.44}, "neighbours": {"Rb": "10 Cl (8 at 3.44 and 2 at 3.61 Å) and 2 F at 3.63 Å [RbCl₁₀F₂ cuboctahedron]", "Nb": "1 F at 1.90 Å and 5 Cl (1 at 2.38 and 4 at 2.45 Å) [NbFCl₅ octahedron]", "Cl1": "1 Nb at 2.38 Å and 4 Rb at 3.61 Å", "Cl2": "1 Nb at 2.45 Å and 4 Rb at 3.44 Å", "F": "1 Nb at 1.90 Å and 4 Rb at 3.63 Å"}, "lowest_mixture_of_other_formulas": [{"formula": "Rb2NbCl6", "space_group": "Fm-3m", "share_of_atoms": 0.5, "formation_energy_eV_per_atom": -2.006, "structure_is_from": "the Materials Project"}, {"formula": "Rb2NbCl4F2", "space_group": "C2/m", "share_of_atoms": 0.5, "formation_energy_eV_per_atom": -2.461, "structure_is_from": "our own calculations"}], "energy_above_that_mixture_meV_per_atom": 7}, "notes_on_the_results": {"on_the_method": {"known_error": "On compounds with a large volume per atom in our tests, it missed measured formation enthalpies by 0.06 eV per atom and volumes by 1.7% on average. Its competing phases and elements may have used any of our builds. Put on one zero, their energies agreed within 0.13 meV per atom in nine of ten, but about one magnetic run in fifty ended in another state."}}, "run_times": {"relaxation_and_ground_state": ["The learned potential PET-MAD, first guess at the structure, which DFT may not use (9 atoms): 17 s on 4 vCPUs (AMD EPYC).", "r²SCAN+rVV10 single point, 8 runs: from 5 s (9 atoms, 72 k-points, light settings) to 25 s (18 atoms, 36 k-points, spin-polarised, light settings) on 4 vCPUs, summing to 99 s.", "r²SCAN+rVV10 single point, 3 runs (18 atoms, spin-polarised): from 12 s (96 k-points) to 21 s (64 k-points, light settings) on 16 vCPUs, summing to 51 s.", "r²SCAN+rVV10 relaxation (9 atoms, 75 k-points, spin-polarised, 6 steps): 10 s on 16 vCPUs (Intel Xeon).", "r²SCAN+rVV10 single point with band energies, 2 runs (18 atoms, 96 k-points, spin-polarised): 16 s (bands at 55 k-points) and 25 s (bands at 4 k-points) on 16 vCPUs.", "Together these used 35 vCPU-minutes."]}}